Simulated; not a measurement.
{"formula": "LiCdPO4", "space_group": "Pna2_1", "property": "piezoelectric response", "method": {"name": "r²SCAN, from the Berry phases and stresses of strained cells, the Born charges and the vibrations at Γ, at 0 K", "program": "dft", "known_error": "In our tests of r²SCAN on three crystals like wurtzite, d₃₃ was 2 to 20% from the measured one, and a soft crystal's coefficients, or those whose electrons' and atoms' parts largely cancel, can be much further off."}, "notes": ["The coefficients are the independent ones of one domain, in Voigt's notation, with x along a and y in the plane of a and b. e is for a held strain, and d for a free crystal. Both change sign in the inverted crystal.", "The remaining notes are on the crystal's structure and ground state.", "The gap in r²SCAN is typically 20 to 30% too narrow, by our tests."], "caution": "Some of these results are doubtful; see the notes after them.", "structure": {"cell": {"a": 10.711, "b": 4.8, "c": 6.305}, "sites": [["Li", "4a", 0.0066, 0.0278, 0], ["Cd", "4a", 0.2166, 0.5489, 0.2638], ["P", "4a", 0.0874, 0.6082, 0.7682], ["O", "4a", 0.0462, 0.2706, 0.2658], ["O", "4a", 0.0917, 0.291, 0.7742], ["O", "4a", 0.1541, 0.7445, 0.9621], ["O", "4a", 0.1542, 0.7349, 0.5707]], "relaxed_in": "r²SCAN", "starting_structure": "a measured one from the Crystallography Open Database"}, "values": {"largest_longitudinal_e_C_per_m2": 0.58, "largest_longitudinal_d_pC_per_N": 6.1, "largest_shear_d_pC_per_N": 12.9, "size_of_hydrostatic_d_pC_per_N": 7.0, "largest_longitudinal_g_mV_m_per_N": 73.7, "largest_thickness_coupling_k2_percent": null, "largest_shear_thickness_coupling_k2_percent": null, "largest_clamped_film_e31f_C_per_m2": 0.9, "largest_harvesting_figure_GPa": null, "e_C_per_m2": {"e15": -0.02, "e24": -0.17, "e31": -0.11, "e32": -0.98, "e33": -0.3}, "d_pC_per_N": {"d15": -0.6, "d24": -6.0, "d31": 3.3, "d32": -9.6, "d33": -0.7}, "elastic_constants_GPa": {"C11": 118, "C12": 46.5, "C13": 71.9, "C22": 116, "C23": 44.4, "C33": 158, "C44": 28.7, "C55": 35.5, "C66": 38.0}}, "ground_state": {"method": "r²SCAN", "program": "dft", "energy_above_hull_meV_per_atom": 0, "magnetic_order": "none"}, "notes_on_the_results": {"notes": ["The longitudinal e is largest in size along (x, y, z) = (0.00, 0.75, 0.66), at −0.58 C/m². Of that, −0.01 comes from the electrons with the atoms held, and −0.57 from the atoms' shifts.", "The coupling k² of a plate's longitudinal thickness vibration is too unsure to count as a result, since a strain or a vibration is so soft that a small error in its stiffness would change it by more than a quarter. A shear thickness vibration's k² is too unsure to count as a result, since a small error in the forces would change it by more than a quarter.", "In a film that its substrate holds in the plane, the transverse coefficient e₃₁,f, which is the charge on its faces for a stretch in the plane, is up to 0.90 C/m² in size, with the film's normal along c. With that normal, e₃₁,f is −0.90 C/m² for a stretch along (x, y, z) = (0.00, 1.00, 0.00), against +0.03 for one across that. Of the −0.90, 0.00 comes from the electrons with the atoms held, and −0.90 from the atoms' shifts, to which the vibration at 121 cm⁻¹ (41% Cd, 32% O and 20% Li, by kinetic energy) gives −0.68. Its square over the permittivity is too unsure to count as a result, since a small error in the forces would change that by more than a quarter.", "In size, the largest longitudinal d is 6.1 pC/N, along (x, y, z) = (0.00, 0.81, 0.59). The largest voltage coefficient g of a plate with electrodes on its faces, which is d over the free crystal's permittivity, both along its normal, is 73.7 mV m/N, along (x, y, z) = (0.00, 0.85, 0.53). The largest shear coefficient of any cut is 12.9 pC/N in size, with the field along c, and the shear in the plane normal to the field. The hydrostatic coefficient, which is the polarisation that an equal pressure on all sides gives, is 7.0 pC/N in size. The least principal strain coefficient for a field along the polar axis is too unsure to count as a result, since a small error in the forces would change it by more than a quarter. The smaller entries of d are as uncertain, though the largest is firm.", "Those oversensitive figures came out as follows: the longitudinal k² 3.3%, the shear k² 3.7%, e₃₁,f²/ε 8.1 GPa and the least principal strain coefficient −3.3 pC/N."]}, "run_times": {"this_property": ["r²SCAN DFPT Γ-point phonons, permittivity and Born charges with their ground state (28 atoms, 36 k-points, further k-points of its own for the field's response): 90 s on 16 vCPUs (AMD EPYC).", "r²SCAN single point with Berry-phase polarisation (28 atoms, 72 k-points): 37 s on 4 vCPUs (AMD EPYC).", "r²SCAN single point with Berry-phase polarisation, 6 runs (28 atoms, 72 k-points): 12 to 16 s each on 16 vCPUs (AMD EPYC), summing to 81 s.", "Together these used 48 vCPU-minutes."]}}